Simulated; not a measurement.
{"formula": "Co3Sn2S2", "space_group": "R-3m", "property": "relaxed structure and ground state", "method": {"name": "r²SCAN+D3", "program": "dft", "in_general": "The crystal is relaxed with density functional theory in a plane-wave PAW code, using r²SCAN+D3, with spin. That is r²SCAN, a meta-GGA functional, with the D3(BJ) correction for dispersion forces. DFT starts from a learned potential's guess (PET-MAD or PET-OMat) where that lies near the starting structure, and from the starting structure too where the guess goes far. A few collinear magnetic orders are tried wherever a moment survives, and the relaxation keeps the starting symmetry unless such an order lowers it. All this is at 0 K, for perfectly ordered crystals, without zero-point energy, spin–orbit coupling or a Hubbard U. D3 adds an attraction between pairs of atoms, whose strength goes by their elements and their numbers of neighbours. It is used with Becke–Johnson damping and without its three-body term. D4 has one, but its pair terms differ too, since they depend on charges and have other fitted numbers. In the binding between layers, chains or molecules, that difference outweighed the triples in about half of 38 crystals that we compared. For some elements the pairs' strength can change abruptly with the number of neighbours, which put steps of up to 75 meV per atom in the energies of their measured crystals as we scaled the cells. Such steps turned up with Cr, Mn, Fe, Co, Ni, Ge, Mo, Tc, Ru, Pd, In, Sn, W, Re, Tl and Pb, though seldom with some of them.", "caveats": ["The ground state's runs didn't search the filling of the open d or f shell, so a state of lower energy, perhaps with a gap, may have been missed."]}, "notes": ["The dispersion term of r²SCAN+D3 can change abruptly with an atom's number of neighbours. As we scaled measured crystals' cells, this put steps of up to 15 meV per atom in the energies of some with Co, and of up to 6 meV per atom in the energies of some with Sn. We didn't check this crystal or its elements' references for such a step. One could make its cell and energy wrong."], "values": {"volume_Å3_per_atom": 15.14, "density_g_per_cm3": 7.49, "formation_energy_eV_per_atom": -0.33, "band_gap_eV": 0.0, "magnetic_order": "ferromagnetic", "net_spin_moment_μB_per_formula_unit": 1.0, "largest_atomic_spin_moment_μB": 0.43}, "structure": {"cell": {"a": 5.326, "c": 12.943}, "sites": [["Co", "9d", 0.5, 0, 0.5], ["Sn", "3a", 0, 0, 0], ["Sn", "3b", 0, 0, 0.5], ["S", "6c", 0, 0, 0.2813]], "relaxed_in": "r²SCAN+D3", "starting_structure": "a measured one from the Crystallography Open Database", "before_relaxation": {"space_group": "R-3m", "cell": {"a": 5.357, "c": 13.127}, "sites": [["Co", "9d", 0.5, 0, 0.5], ["Sn", "3a", 0, 0, 0], ["Sn", "3b", 0, 0, 0.5], ["S", "6c", 0, 0, 0.283]]}}, "measured": ["Measured at an unlisted temperature: a = 5.357 Å and c = 13.127 Å (Solid State Sciences 11, 513, 2009; COD 1528948). The relaxed volume is 2.5% smaller. In the measured cell, the relaxed fractional coordinates put every atom within 0.03 Å of its measured place."], "notes_on_the_results": {"notes": ["Relaxed Co₃Sn₂S₂: space group R-3m, 7 atoms in the primitive cell, 15.14 Å³ per atom, 7.49 g/cm³", "Neighbours: Co has 2 S at 2.14 Å (180° apart), 4 Sn (2 at 2.65 and 2 at 2.66 Å) and 4 Co at 2.66 Å. Sn1 has 6 Co at 2.65 Å and 6 S at 3.15 Å [2 more S at 3.64 Å]. Sn2 has 6 Co at 2.66 Å and 2 S at 2.83 Å. S has 3 Co at 2.14 Å and 4 Sn (1 at 2.83 and 3 at 3.15 Å). The shortest Sn–Sn distance is 3.76 Å.", "Formation energy: −0.330 eV per atom, from ferromagnetic fcc Co (space group Fm-3m; r²SCAN+D3 puts this form 24 meV per atom lower than hcp Co), grey Sn (space group Fd-3m) and orthorhombic S₈ (space group Fddd).", "Magnetism: ferromagnetic, with a net moment of 1.00 μB per formula unit (μ₀M = 0.110 T). The moments within atomic spheres, whose radii are about 0.4 of each atom's shortest bond and so grow with it, are Co 0.43 μB.", "This is the lowest state found from nine collinear starts. On the structure relaxed from parallel spins, rougher runs with fewer k-points give the states these energies in meV per Co, by the share of Co–Co pairs that are opposed: parallel, 0; none at 2.66 Å, all at 4.58 Å, none at 4.61 Å and all at 5.30 Å (0.6 μB on Co), +6.1; none at 2.66 Å, none at 4.58 Å, all at 4.61 Å and 1/3 at 5.30 Å (0.6 μB on only 2/3 of the Co), +24; none at 2.66 Å, all at 4.58 Å, all at 4.61 Å and 2/3 at 5.30 Å (0.5 μB on only 2/3 of the Co), +34. With each relaxed and with the full k-points, the best other state lies 5.8 meV per Co higher. The list leaves out further states, from +41 up.", "Band gap (r²SCAN+D3): none, as the valence and conduction bands overlap, by at least 0.12 eV. The density of states at the Fermi level, averaged over about 0.1 eV, is 0.26 per eV per atom. Its spin polarisation is 100%, in favour of the majority spin. It is a half-metal: the minority spin has a gap of 0.68 eV, with the Fermi level 0.25 eV above the gap's lower edge."]}, "run_times": {"this_calculation": ["r²SCAN+D3 single point, 7 runs: from 10 s (7 atoms, 7×7×7 k-mesh, light settings) to 41 s (7 atoms, 1,024 k-points, spin-polarised) on 4 vCPUs (Intel Xeon), summing to 2.3 min.", "r²SCAN+D3 single point, 5 runs (14 atoms, spin-polarised): from 14 s (216 k-points, light settings) to 24 s (200 k-points, light settings) on 16 vCPUs, summing to 87 s.", "r²SCAN+D3 relaxation, 2 runs (spin-polarised): 6 s (7 atoms, 7×7×7 k-mesh, 5 steps) and 13 s (14 atoms, 196 k-points, 6 steps) on 16 vCPUs.", "r²SCAN+D3 single point (7 atoms, 7×7×7 k-mesh, spin-polarised, light settings): 97 s on 4 vCPUs (Intel Xeon).", "r²SCAN+D3 single point (14 atoms, 200 k-points, spin-polarised, light settings): 25 s on 16 vCPUs (Intel Xeon).", "r²SCAN+D3 single point with band energies, 6 runs (7 atoms, 1,024 k-points, spin-polarised): from 14 s (bands at 44 k-points) to 33 s (bands at 209 k-points) on 16 vCPUs, summing to 2.1 min.", "s-dftd3, D3 dispersion energies at several volumes (7 atoms): 1 s on 4 vCPUs (Intel Xeon).", "Together these used 84 vCPU-minutes."]}}